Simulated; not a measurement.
{"formula": "AgIn(SO4)2", "space_group": "C2/m", "property": "spin–orbit splittings at the band edges", "method": {"name": "r²SCAN with spin–orbit coupling", "program": "dft", "known_error": "In our tests on 11 semiconductors with no atom heavier than tellurium, r²SCAN's split-off energies were typically 5% under the measured ones (in Carrier and Wei, arXiv:cond-mat/0403409), while its gaps are usually too narrow, and its spin splittings have had only one test against measurement (Sakano et al., arXiv:1205.3005)."}, "notes": ["The bands, and so the gap, were made self-consistent with spin–orbit coupling, with no atom moved.", "The crystal has an inversion, which with time reversal keeps every level twofold, so no band's spins are split.", "Coordinates of k are in the reciprocal axes of the conventional cell.", "The remaining notes are on the crystal's structure and ground state.", "r²SCAN puts Cu's and Ag's filled d levels too high, so such a compound's gap is typically 0.8 to 1.5 eV too narrow, and can close."], "values": {"r²SCAN_gap_without_the_coupling_eV": 2.9, "r²SCAN_gap_with_the_coupling_eV": 2.85, "valence_top_at": "near k = (0, 0.67, 0.5)", "conduction_bottom_at": "Γ", "valence_spin_splitting_meV": 0, "valence_spin_splitting_coefficient_α_eV_Å": 0, "conduction_spin_splitting_meV": 0, "conduction_spin_splitting_coefficient_α_eV_Å": 0}, "structure": {"cell": {"a": 8.226, "b": 5.336, "c": 7.407, "beta": 89.82}, "sites": [["Ag", "2a", 0, 0, 0], ["In", "2c", 0, 0, 0.5], ["S", "4i", 0.359, 0, 0.2761], ["O", "4i", 0.2519, 0, 0.4375], ["O", "4i", 0.2747, 0, 0.1057], ["O", "8j", 0.0336, 0.2733, 0.711]], "relaxed_in": "r²SCAN", "starting_structure": "a calculated one, made by putting other elements into a structure from the Materials Project or the Crystallography Open Database and relaxing it with the learned potential PET-OMat"}, "ground_state": {"method": "r²SCAN", "program": "dft", "energy_above_hull_meV_per_atom": 4, "magnetic_order": "none"}, "notes_on_the_results": {"notes": ["Without the coupling, neither edge is a threefold level that lies clear of the other bands, so no split-off energy is given."]}, "run_times": {"this_property": ["r²SCAN+SOC single point with band energies (12 atoms, 63 k-points, with a search for the band edges over many further k-points): 15 s on 16 vCPUs (AMD EPYC)."]}}